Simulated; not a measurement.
{"title": "F₂ breaking its F–F bond, on bare rutile TiO₂(110)", "sort": "an etchant's dissociation", "process": "chemical etching, by neutral molecules or atoms in a vacuum, with no ions, light or solvent", "equation": "the surface + F₂(g) → F (on 1 O) + F (on 1 Ti)", "notation": "A star marks an atom that is bound to the rest of the solid, a dot a dangling bond, and (g) one molecule or atom in the gas.", "surface": "bare rutile TiO₂(110).", "molecules": ["F₂, fluorine"], "series": [{"series": "A molecule breaks one of its bonds on a bare surface (the surface: bare rutile TiO₂(110))", "what_changes": "the etchant", "here": "F₂"}, {"series": "A molecule breaks one of its bonds on a bare surface (the etchant: F₂)", "what_changes": "the surface and its site", "here": "bare rutile TiO₂(110)"}], "method": {"slab": "The slab was cut from the bulk crystal, with 3 trilayers, of which the lowest is held. Its back has split water, which stands in for the crystal below. For this record DFT relaxed all but the 54 held atoms of the slab's 126 (Ti₃₆H₁₂O₇₈), in a periodic cell of 10.97 by 10.97 Å at 72° (1.15 nm²) that is 25 Å high.", "dft": "Plane-wave PAW DFT, with a cutoff of 570 eV (around which the plane waves fade out), a 2×2 mesh of k-points shifted from Γ by 0.5 and 0.5 of a step, Gaussian smearing of 0.01 eV and a dipole correction. Each gas is one molecule in a box, at the same cutoff. Structures were converged on r²SCAN+rVV10's own forces, to 0.03 eV/Å unless a doubt says otherwise, by our optimiser, in which a learned potential only chooses the next point. Each energy is then a single point with a search for lower electronic states, magnetic ones included. The values in HSE06-D3(BJ), rev-vdW-DF2 and RPBE are such single points on r²SCAN+rVV10's structures, and not those methods' own minima or saddles. RPBE has no dispersion term, so can put a state that dispersion binds, as it does a large adsorbed molecule, far too high.", "search": "Paths were searched with the potential PET-MAD (PET-MAD-S 1.6, learned from r²SCAN without spin), with D3(BJ) added. From 1 choice of reacting atoms it relaxed 80 poses with the bonds half made, tried to climb from 6 of them to saddles, and drove the bonds from 10 other starts, and found 10 paths, repeats included. One of the lowest paths was then tried in DFT. Each saddle has a negative curvature in DFT, and was followed down on both sides. A lower path, or another reaction altogether, may exist. Any barrier between the gas and the path's start wasn't searched for in DFT. Beside those counts, a second search from 25 new starts, with another learned potential, offered DFT one further path. The path that is given came from it. The lowest product was sought from poses of the whole gas, and then by 429 relaxations in another learned potential, with the fragments set down at random sites or as in like cases' products. DFT relaxed 4 of the forms that those searches gave. The times that are listed leave out those searches' runs on the potentials.", "zero_point_terms": "They are harmonic, from the vibrations of 11 atoms at and around the reacting bonds, with all the others held.", "warnings": "The optimiser's points go through the program's interface for dynamics, which can warn of a trajectory's energy whenever the search jumps to an unrelated structure. A real change of electronic state at a given structure shows against its single point, and is then listed as a doubt."}, "known_errors": ["This sort of step hasn't been checked against measurements. Where 17 saddles from the same search were set against experiments, mostly for small molecules on silicon and metals, r²SCAN+rVV10's energy from the gas was off by 0.38 eV on average (70% of their mean size), and too low in 16.", "In a random 44 steps with a whole barrier, a harder search from another seed moved that by a mean 0.04 eV (3%), and lowered no highest saddle by over 0.05 eV, but in two it found only a barrier 0.3 or 0.5 eV (5 or 48%) higher. Of eight with a partial or stray path, it lowered one by 1.05 eV (75% of those barriers' mean). Of 11 with no barrier, it gave a saddle in one. ", "Energies are electronic ones, extrapolated to no smearing, with no zero-point, thermal or entropy terms and no spin–orbit coupling. They hold for this slab and coverage, and the slab's size wasn't varied for this case.", "The usual search tries only some starts, at nearby pairs of sites, so for a dissociation it can miss a much easier route, such as an attack from another side or by a farther atom."], "doubts": ["Some of these results are doubtful; see the notes after them."], "reacting_bonds": {"mechanism_searched": "One F–F bond parts. The halves were drawn towards open atoms of the surface, but are free to end anywhere, or to part further.", "site_and_mechanism": "with F drawn to Ti and F to O", "bonds_to_break": ["F127–F128"], "pairs_that_the_search_drew_together": ["Ti97–F127", "O121–F128"]}, "outcome": "One saddle was found on the path. The lowest product found is 2 F (each on 1 Ti). The product's fragments have taken electrons from the slab's valence band, which all but closes its gap. Semilocal DFT tends to spread such holes out, and so probably puts this product too low. ", "values": [{"quantity": "barrier", "definition": "The energy of the saddle less that of the path's start.", "eV": {"r²SCAN+rVV10": 0.02, "HSE06-D3(BJ)": 0.15, "rev-vdW-DF2": 0.01, "RPBE": 0.1}, "agreement": "The slab's 3 methods with dispersion span 0.14 eV.", "zero_point_term_to_add_eV": {"r²SCAN+rVV10": -0.01}}, {"quantity": "saddle's energy from the gas", "definition": "The energy of the saddle less that of the reactants apart. It's negative where the saddle lies below the gas's level.", "eV": {"r²SCAN+rVV10": -0.28, "HSE06-D3(BJ)": 0.01, "rev-vdW-DF2": -0.2, "RPBE": 0.24}, "agreement": "The slab's 3 methods with dispersion lie on both sides of zero, and span 0.29 eV, or 104% of r²SCAN+rVV10's value. RPBE, without dispersion, has the opposite sign to r²SCAN+rVV10.", "zero_point_term_to_add_eV": {"r²SCAN+rVV10": 0.01}}, {"quantity": "reverse barrier", "definition": "The energy of the saddle less that of the path's end.", "eV": {"r²SCAN+rVV10": 2.44, "HSE06-D3(BJ)": 2.56, "rev-vdW-DF2": 2.29, "RPBE": 2.19}, "agreement": "The slab's 3 methods with dispersion span 0.27 eV, or 11% of r²SCAN+rVV10's value.", "zero_point_term_to_add_eV": {"r²SCAN+rVV10": -0.04}}, {"quantity": "largest rise", "definition": "Each method's own largest rise from one state to a later one, between the reactants and the products, among the states that it calculated. In r²SCAN+rVV10 it's from the path's start to the saddle.", "eV": {"r²SCAN+rVV10": 0.02, "HSE06-D3(BJ)": 0.15, "rev-vdW-DF2": 0.01, "RPBE": 0.24}, "agreement": "The slab's 3 methods with dispersion span 0.14 eV.", "zero_point_term_to_add_eV": {"r²SCAN+rVV10": -0.01}}, {"quantity": "adsorption energy", "definition": "The energy of the path's start less that of the reactants apart. It's negative where the gas binds, before it reacts. Only places near the reacting sites were searched.", "eV": {"r²SCAN+rVV10": -0.31, "HSE06-D3(BJ)": -0.14, "rev-vdW-DF2": -0.21, "RPBE": 0.14}, "agreement": "The slab's 3 methods with dispersion agree on the sign, and span 0.17 eV, or 55% of r²SCAN+rVV10's value. RPBE, without dispersion, has the opposite sign to r²SCAN+rVV10.", "zero_point_term_to_add_eV": {"r²SCAN+rVV10": 0.02}}, {"quantity": "reaction energy", "definition": "The energy of the path's end less that of the reactants apart. It's negative where the step releases energy. The product is the minimum in which this path ends, and may not be the lowest.", "eV": {"r²SCAN+rVV10": -2.72, "HSE06-D3(BJ)": -2.55, "rev-vdW-DF2": -2.5, "RPBE": -1.95}, "agreement": "The slab's 3 methods with dispersion agree on the sign, and span 0.22 eV, or 8% of r²SCAN+rVV10's value. RPBE, without dispersion, has the same sign as r²SCAN+rVV10.", "zero_point_term_to_add_eV": {"r²SCAN+rVV10": 0.04}}, {"quantity": "reaction energy to the lowest product found", "definition": "The energy of the same bond's splitting, to the lowest product of a separate search over sites and conformers, which a learned potential proposed and DFT relaxed. No path to that product was calculated. This case's series take this value. In it F127 is bonded to Ti97; F128 is bonded to Ti98. r²SCAN+rVV10 chose that product, and in HSE06-D3(BJ) the record's other one is lower.", "eV": {"r²SCAN+rVV10": -3.05, "HSE06-D3(BJ)": -1.39, "rev-vdW-DF2": -3.19, "RPBE": -2.59}, "agreement": "The slab's 3 methods with dispersion agree on the sign, and span 1.80 eV, or 59% of r²SCAN+rVV10's value. RPBE, without dispersion, has the same sign as r²SCAN+rVV10."}], "rate_constants": {"about": "log₁₀ of rates in s⁻¹ over one saddle at one site, by harmonic transition-state theory. Each takes its method's energies, and r²SCAN+rVV10's quantum vibrations of the atoms that the zero-point terms cover, with those under 50 cm⁻¹ raised to that. The spread is that of the methods with dispersion. It isn't the whole error, since tunnelling, other paths, anharmonic motion and the other atoms' entropy are left out. None is given where a barrier is too low for the theory, or from a molecule that the method binds by under 3kT. They haven't been checked against measurements, and aren't rates of growth or etching.", "tables": [{"of": "From the gas over the saddle. It's for a free site and an ideal gas at 1 Torr, and holds while adsorbed molecules mostly desorb again. None is given where they would mostly fill the site.", "rates": [{"celsius": 25, "log10_per_second": {"r²SCAN+rVV10": null, "HSE06-D3(BJ)": 2.2, "rev-vdW-DF2": null, "RPBE": -1.7}}, {"celsius": 250, "log10_per_second": {"r²SCAN+rVV10": null, "HSE06-D3(BJ)": 2.6, "rev-vdW-DF2": 4.6, "RPBE": 0.3}}, {"celsius": 600, "log10_per_second": {"r²SCAN+rVV10": 4.6, "HSE06-D3(BJ)": 2.9, "rev-vdW-DF2": 4.1, "RPBE": 1.6}, "spread_in_decades": 1.7}]}, {"of": "From the path's start over the saddle. The molecule can desorb instead, so this doesn't rank gases by how readily they react.", "rates": [{"celsius": 25, "log10_per_second": {"r²SCAN+rVV10": null, "HSE06-D3(BJ)": 9.4, "rev-vdW-DF2": null, "RPBE": null}}]}, {"of": "Backwards from the path's end over the saddle.", "rates": [{"celsius": 25, "log10_per_second": {"r²SCAN+rVV10": -27.6, "HSE06-D3(BJ)": -29.7, "rev-vdW-DF2": -25.2, "RPBE": -23.4}, "spread_in_decades": 4.5}, {"celsius": 250, "log10_per_second": {"r²SCAN+rVV10": -10.0, "HSE06-D3(BJ)": -11.2, "rev-vdW-DF2": -8.6, "RPBE": -7.6}, "spread_in_decades": 2.6}, {"celsius": 600, "log10_per_second": {"r²SCAN+rVV10": -0.6, "HSE06-D3(BJ)": -1.3, "rev-vdW-DF2": 0.2, "RPBE": 0.8}, "spread_in_decades": 1.5}]}]}, "notes": ["In the potential, 10 of the 10 paths that were found reached the product with no saddle."], "states": {"about": "All of these are r²SCAN+rVV10's, unless a key names another method. An atom's number is its place in the cell, and a bonded neighbour is any atom within about 1.3 times the sum of the covalent radii, which at a saddle can be a mere contact. Energies count from the surface before the step, with any arriving gas far away. An imaginary wavenumber is from DFT's curvature along a direction that the optimiser's model gave, so its size is a lower limit. A slab's gap and edges are those of the whole thin slab at its k-points, surface states and underside included, so they aren't the material's own. Those points omit Γ, so they can overstate even the slab's gap, and serve only to compare states. Where a molecule has no bound empty level, its LUMO is a state of its box. The dipole is the whole cell's, and is positive where its positive end is on top.", "in_order": [{"state": "the surface before the step", "is": "a minimum", "bonded_neighbours_Å": {"Ti97": "O85 1.80, O109 1.94, O118 1.94, O114 1.94, O117 1.94", "O121": "Ti108 1.82, Ti103 1.82"}, "bader_charges_e": {"Ti97": 2.33, "O121": -1.04}, "gap_eV": {"r²SCAN+rVV10": 2.38, "HSE06-D3(BJ)": 3.51}, "band_edges_from_the_vacuum_eV": {"r²SCAN+rVV10": {"highest_filled": -7.6, "lowest_empty": -5.22}, "HSE06-D3(BJ)": {"highest_filled": -8.33, "lowest_empty": -4.82}}, "dipole_e_Å": -0.52}, {"state": "the arriving gas", "is": "a molecule of F₂", "lengths_Å": {"F127–F128": 1.4}, "bonded_neighbours_Å": {"F127": "F128 1.40", "F128": "F127 1.40"}, "bader_charges_e": {"F127": 0.0, "F128": 0.0}, "homo_lumo_gap_eV": {"r²SCAN+rVV10": 4.73, "HSE06-D3(BJ)": 7.19}}, {"state": "the path's start", "is": "a minimum", "energy_eV": -0.31, "lengths_Å": {"F127–F128": 1.41, "Ti97–F127": 2.49, "O121–F128": 2.89}, "bonded_neighbours_Å": {"Ti97": "O85 1.81, O118 1.94, O117 1.94, O114 1.94, O109 1.94, F127 2.49", "O121": "Ti108 1.82, Ti103 1.82", "F127": "F128 1.41, Ti97 2.49", "F128": "F127 1.41"}, "bader_charges_e": {"Ti97": 2.34, "O121": -1.04, "F127": -0.05, "F128": 0.02, "sum over the atoms from the gas": -0.03}, "gap_eV": {"r²SCAN+rVV10": 1.17, "HSE06-D3(BJ)": 2.86}, "dipole_e_Å": -0.44}, {"state": "the saddle", "is": "a saddle", "energy_eV": -0.28, "lengths_Å": {"F127–F128": 1.45, "Ti97–F127": 2.52, "O121–F128": 2.36}, "imaginary_wavenumber_per_cm": 93, "bonded_neighbours_Å": {"Ti97": "O85 1.81, O118 1.94, O117 1.94, O109 1.95, O114 1.95, F127 2.52", "O121": "Ti108 1.84, Ti103 1.84", "F127": "F128 1.45, Ti97 2.52", "F128": "F127 1.45"}, "bader_charges_e": {"Ti97": 2.34, "O121": -1.01, "F127": -0.09, "F128": -0.01, "sum over the atoms from the gas": -0.1}, "gap_eV": {"r²SCAN+rVV10": 1.17, "HSE06-D3(BJ)": 2.65}, "dipole_e_Å": -0.52}, {"state": "the path's end", "is": "a minimum", "energy_eV": -2.72, "lengths_Å": {"F127–F128": 2.64, "Ti97–F127": 1.75, "O121–F128": 1.43}, "bonded_neighbours_Å": {"Ti97": "F127 1.75, O118 1.95, O117 1.95, O109 1.97, O114 1.97, O85 2.28", "O121": "F128 1.43, Ti108 2.08, Ti103 2.08", "F127": "Ti97 1.75", "F128": "O121 1.43"}, "bader_charges_e": {"Ti97": 2.4, "O121": -0.51, "F127": -0.58, "F128": -0.18, "sum over the atoms from the gas": -0.76}, "gap_eV": {"r²SCAN+rVV10": 2.41, "HSE06-D3(BJ)": 3.58}, "dipole_e_Å": -0.74, "other_bonds_since_the_reactants": "O85–Ti97 parted"}]}, "structures": {"about": "Positions in Å of the reacting groups and the atoms that hold them, with the vacuum along +z. The minima and saddles are r²SCAN+rVV10's. The slab is periodic in its plane, so two bonded atoms may be printed a cell apart.", "the path's start": "O85 3.32 10.46 12.85; Ti97 3.34 10.44 14.66; Ti103 2.61 13.93 15.02; Ti108 0.23 12.18 15.02; O109 3.81 12.30 14.97; O114 1.42 10.55 14.97; O117 2.86 8.57 14.92; O118 5.26 10.33 14.92; O121 1.41 13.06 16.08; F127 3.53 10.14 17.13; F128 2.81 11.17 17.76", "the saddle": "O85 3.33 10.45 12.86; Ti97 3.34 10.44 14.67; Ti103 2.61 13.94 15.01; Ti108 0.22 12.18 15.01; O109 3.81 12.31 14.94; O114 1.41 10.56 14.94; O117 2.85 8.58 14.93; O118 5.26 10.34 14.92; O121 1.41 13.07 16.09; F127 3.46 10.28 17.19; F128 2.60 11.44 17.30", "the path's end": "O85 3.33 10.45 12.85; Ti97 3.36 10.40 15.13; Ti103 2.75 14.00 14.87; Ti108 0.12 12.07 14.87; O109 3.80 12.32 14.97; O114 1.40 10.57 14.97; O117 2.84 8.54 14.88; O118 5.30 10.34 14.88; O121 1.32 13.19 16.13; F127 3.46 10.27 16.87; F128 1.91 12.39 17.16"}, "notes_on_the_results": {"doubts": ["Binding on this face swings with the number of layers. On the bare slab, split water is bound about 0.1 eV (8%) more strongly than the mean for six and seven layers, and NH₃ within 2% of it. The slab's highest filled level lies in its lower half, about 0.3 eV inside the upper half's gap.", "One of the potential's lowest adsorbed complexes reacted as DFT relaxed it, by this step or another, so there may be a way with no barrier."]}, "run_times": ["search for the step's paths with the learned potential PET-MAD and D3(BJ) (128 atoms): 995 s on 16 vCPUs (AMD EPYC).", "starts for a second search with the learned potential PET-MAD and D3(BJ) (128 atoms): 332 s on 8 vCPUs (AMD EPYC).", "searches for saddles and their ends with a learned potential, and not DFT (128 atoms): 24 s on one shared H100.", "single points on a second search's paths with the learned potential PET-MAD and D3(BJ) (128 atoms): 74 s on 4 vCPUs (AMD EPYC).", "r²SCAN+rVV10 relaxation, with the learned potential PET-MAD choosing the steps, 6 runs (126 to 128 atoms): 129 to 500 s each on 16 vCPUs (AMD EPYC 9755, Intel Xeon).", "r²SCAN+rVV10 single point, with a search for lower electronic states, 9 runs (126 to 128 atoms): 432 to 920 s each on 16 vCPUs (AMD EPYC, AMD EPYC 9755, Intel Xeon, Intel Xeon 6975P-C, Intel Xeon Platinum 8488C).", "r²SCAN+rVV10 relaxation of a molecule in the DFT code, with the learned potential PET-MAD choosing the steps (2 atoms): 16 s on 8 vCPUs (AMD EPYC).", "r²SCAN+rVV10 single point of a molecule in the DFT code, with a search for lower electronic states (2 atoms): 18 s on 8 vCPUs (AMD EPYC).", "r²SCAN+rVV10 search for saddles and their ends in the DFT code, with the learned potential PET-MAD choosing the steps (128 atoms): 987 s on 16 vCPUs (Intel Xeon).", "rev-vdW-DF2 single point, with a search for lower electronic states, 2 runs (126 to 128 atoms): 390 to 541 s each on 16 vCPUs (AMD EPYC 9755, Intel Xeon).", "RPBE single point, with a search for lower electronic states, 2 runs (126 to 128 atoms): 94 to 335 s each on 16 vCPUs (AMD EPYC, AMD EPYC 9755).", "HSE06-D3(BJ) single point, with a search for lower electronic states (128 atoms): 183 s on one H100.", "rev-vdW-DF2 single point of a molecule in the DFT code, with a search for lower electronic states (2 atoms): 8 s on 8 vCPUs (AMD EPYC).", "RPBE single point of a molecule in the DFT code, with a search for lower electronic states (2 atoms): 5 s on 8 vCPUs (AMD EPYC).", "HSE06-D3(BJ) single point of a molecule in the DFT code, with a search for lower electronic states (2 atoms): 14 s on 8 vCPUs (AMD EPYC).", "HSE06-D3(BJ) single point, with a search for lower electronic states (126 atoms): 2,989 s on 16 vCPUs (Intel Xeon).", "rev-vdW-DF2 single points on 3 structures in the DFT code, with a search for lower electronic states (128 atoms): 1,856 s on 16 vCPUs (Intel Xeon).", "RPBE single points on 3 structures in the DFT code, with a search for lower electronic states (128 atoms): 950 s on 16 vCPUs (AMD EPYC).", "HSE06-D3(BJ) single points on 3 structures in the DFT code, with a search for lower electronic states (128 atoms): 5,405 s on 16 vCPUs (Intel Xeon 6975P-C).", "r²SCAN+rVV10 force constants by finite differences in the DFT code, 4 runs (126 to 128 atoms): 1,046 to 1,854 s each on 16 vCPUs (AMD EPYC 9R45, Intel Xeon).", "r²SCAN+rVV10 force constants by finite differences in the DFT code (2 atoms): 20 s on 8 vCPUs (AMD EPYC)."]}